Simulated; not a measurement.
{"formula": "Ba4PSe2Cl", "space_group": "P2/m", "property": "orbital make-up of the electronic states", "method": {"name": "r²SCAN+rVV10, with Löwdin's projections of the states", "program": "our DFT code", "known_error": "In our tests on 61 crystals, our DFT code and VASP agreed within 0.05 eV on a centre and 1 point on a share nine times in ten, but another choice of orbitals often changes a share by 10 to 60% of itself, and typically moves a centre by 0.1 eV, or by 0.3 for an early metal's d and 0.7 for a metal's p."}, "notes": ["Our DFT code projects the states on free atoms' orbitals, made orthogonal by Löwdin's method, and our own script averages over energy, so counts and shares are approximate.", "A shell's centre is the mean energy of the middle 80% of its filled states, over all its element's atoms, and its marks are the means around their 10% and 90% points. Its count includes its share of the bonds, so a formally empty shell has one too.", "Energies are from the valence-band top, and states are counted down to −17 eV. A shell may have gaps between its marks, so its centre is a mean and needn't be a level. Weight in a distant band can pull a mark far out, and the centre too.", "The shares of the highest filled and the lowest empty state are means over any states that are degenerate with them. Those within 0.3 eV can differ, since a flatter band nearby can outweigh that state.", "The rest of the states lies in shells that aren't named, such as most elements' outer s, or in no orbital, as between the atoms. Most metals' empty p shells aren't projected on, so their neighbours' counts and shares take in part of that weight.", "The empty d shell of Ba is projected on for the shares, and not for the counts.", "The d shell of Ba is wide enough to take in part of the neighbours' states, so its weight in the filled states can be too high.", "These states are calculated without spin–orbit coupling, which would split Ba 5p and Se 4p."], "caution": "The crystal's structure or ground state is in some doubt; see the notes after the results.", "structure": {"cell": {"a": 8.018, "b": 4.658, "c": 7.996, "beta": 109}, "sites": [["Ba", "2m", 0.2517, 0, 0.7644], ["Ba", "2n", 0.2425, 0.5, 0.2392], ["P", "1a", 0, 0, 0], ["Se", "1e", 0.5, 0.5, 0], ["Se", "1g", 0.5, 0, 0.5], ["Cl", "1f", 0, 0.5, 0.5]], "relaxed_in": "r²SCAN+rVV10", "starting_structure": "a calculated one from the Alexandria database"}, "values": {"filled_shells": {"Ba 5p": {"electrons_per_atom": 6.0, "centre_eV": -13.24, "lower_mark_eV": -13.8, "upper_mark_eV": -12.4}, "P 3p": {"electrons_per_atom": 5.0, "centre_eV": -0.53, "lower_mark_eV": -1.2, "upper_mark_eV": -0.3}, "Se 4p": {"electrons_per_atom": 5.5, "centre_eV": -2.29, "lower_mark_eV": -2.7, "upper_mark_eV": -1.8}, "Cl 3p": {"electrons_per_atom": 5.8, "centre_eV": -5.33, "lower_mark_eV": -5.4, "upper_mark_eV": -5.2}}, "shares_within_0.3_eV_of_the_valence_band_top_percent": {"P 3p": 66, "Ba 5d": 22, "Se 4p": 8, "the rest": 4}, "shares_within_0.3_eV_of_the_conduction_band_bottom_percent": {"Ba 5d": 95, "P 3p": 1, "Se 4p": 1, "the rest": 2}, "shares_of_the_highest_filled_state_percent": {"P 3p": 70, "Se 4p": 14, "Ba 5d": 12, "the rest": 4}, "shares_of_the_lowest_empty_state_percent": {"Ba 5d": 98, "the rest": 2}}, "ground_state": {"method": "r²SCAN+rVV10", "program": "our DFT code", "energy_above_hull_meV_per_atom": 25, "magnetic_order": "none"}, "notes_on_the_results": {"notes": ["The highest energy at which Ba 5p holds most of the states is −12.68 eV, and the next band begins 0.70 eV above that.", "The remaining notes are on the crystal's structure and ground state.", "At its size, the gap in r²SCAN+rVV10 is typically 20 to 40% too narrow, by our tests, and can be under half the real one."]}, "run_times": {"this_property": ["Our DFT code, r²SCAN+rVV10 single point with density of states, 2 runs (8 atoms, 112 k-points, 768-point k-mesh for the density of states): 27 to 57 s each on 16 vCPUs (Intel Xeon).", "Of these, the runs added for the analysis of the shells (methods run: r²SCAN+rVV10) used 7.2 vCPU-minutes.", "Of these, the runs added for the analysis of the band edges (methods run: r²SCAN+rVV10) used 15 vCPU-minutes.", "A calculation may also rest on runs that weren't added for it."]}}